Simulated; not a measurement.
{"formula": "CuGeO3", "space_group": "Pmma", "property": "refractive index and optical absorption", "method": {"name": "r²SCAN by independent particles, moved to HSE06's gap, without excitons, local fields, phonons or spin–orbit coupling", "program": "dft", "known_error": "We have no test on magnets, and in our tests on 54 other crystals with direct gaps over 1.2 eV, it missed the refractive index measured below the gap by 3% on average."}, "notes": ["In a magnet one shift for all transitions is crude, and those within an ion's own shell, which colour many such crystals, are missing. Local fields would lower the index and the absorption most for light polarised perpendicular to its layers. In our tests on four layered semiconductors, that index less the one within the layers was 0.2 to 0.6 too high, so a large birefringence may be half the real one, and a small one many times too small or of the wrong sign.", "The onsets share the error of HSE06's gap. In our tests on nine magnetic oxides of copper, HSE06's gap was always wider than the measured one, by 1.4 eV on average.", "The remaining notes are on the crystal's structure and ground state.", "r²SCAN can choose the wrong magnetic order, or give one to a crystal that really has none."], "caution": "The crystal's structure or ground state is in some doubt; see the notes after the results.", "values": {"refractive_index_at_long_wavelengths": 1.86, "electronic_permittivity": 3.45, "refractive_index_at_589_nm": 1.9, "refractive_index_at_589_nm_by_polarisation": {"along a": 1.83, "along b": 2.01, "along c": 1.86}, "birefringence_at_long_wavelengths": 0.151, "birefringence_at_589_nm": 0.177, "abbe_number": 25, "onset_of_direct_absorption_at_1_per_μm_eV": 3.98, "onset_above_band_gap_eV": 0.03, "onset_of_direct_absorption_at_10_per_μm_eV": 4.01, "direct_absorption_at_589_nm_per_μm": 0, "efficiency_of_an_ideal_solar_cell_0.5_μm_thick_by_direct_absorption_percent": 0.0}, "measured": ["The measured optical gap is about 3.5 eV, at an unstated temperature, from the absorption edge, taken here to be of the form with space group Pmma (quoted by Otto, arXiv:1705.00526, 2017).", "A measured optical gap includes the effect of vibrations, which usually narrow it, by as much as 1 eV in the widest gaps. The exciton's binding lowers it too, and only some calculations include that. It can lie above a calculated one where the gap is indirect or forbidden, or where it is read from a Tauc plot, which depends on the kind of transition that is assumed.", "Measured: electronic permittivity 3 (along y, axis labelled y in source)."], "structure": {"cell": {"a": 8.505, "b": 2.949, "c": 4.845}, "sites": [["Cu", "2a", 0, 0, 0], ["Ge", "2f", 0.25, 0.5, 0.4207], ["O", "2e", 0.25, 0, 0.6258], ["O", "4j", 0.0818, 0.5, 0.2136]], "relaxed_in": "r²SCAN", "starting_structure": "a calculated one from the Open Quantum Materials Database"}, "ground_state": {"method": "r²SCAN", "program": "dft", "energy_above_hull_meV_per_atom": 36, "magnetic_order": "antiferromagnetic"}, "notes_on_the_results": {"notes": ["Every transition is moved up by 1.97 eV, which makes the least direct gap 3.95 eV, as in HSE06. That is also its band gap.", "The transition across r²SCAN's least direct gap is forbidden or nearly so: its Kane energy 2|p|²/m is under 0.01 eV. No transition at that point up to 3.0 eV higher has a mean Kane energy of 1 eV. But absorption is strong just above that gap, so the transition across the least direct gap doesn't describe the edge.", "The polarisations' onsets lie close together: their spread, from where one reaches 1 per μm to where all do, is 0.02 eV.", "Up to 11 eV, the mean ε₂, smoothed by 0.1 eV, has peaks of 2.4 at 4.1 eV, 0.86 at 5.5 eV and 3.3 at 6.6 eV.", "The remaining notes are on the crystal's structure and ground state.", "The crystal's relaxation began in space group P2_1/c with 20 atoms in the primitive cell, and ended within 0.03 Å of the higher symmetry of space group Pmma.", "Without a U, the gap in r²SCAN of a compound with moments on an open d shell can be several times too narrow."]}, "run_times": {"this_property": ["HSE06 single point with band energies (20 atoms, 32 k-points, bands at 3 k-points, spin-polarised): 1.7 min on 16 vCPUs (Intel Xeon).", "r²SCAN single point with independent-particle optics (20 atoms, 180 k-points, 90-point k-mesh for the optics, 157 bands, k·p interpolation between the k-points, spin-polarised): 31 s on 16 vCPUs (AMD EPYC).", "r²SCAN single point with independent-particle optics (20 atoms, 180 k-points, 1 k-point for the optics, 28 empty bands, spin-polarised): 50 s on 16 vCPUs (Intel Xeon).", "Together these used 49 vCPU-minutes."]}}